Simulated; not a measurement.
{"series": "A vacancy of O, in a stack of amorphous SiO₂ between W(110) electrodes with 1.8 more O per nm², by its depth", "what_changes": "its depth", "about": "These values are gathered from the members' own records, and the series may have further members that aren't given here. A pair of members is compared in the methods that have both. The methods disagree on it if two put it in opposite orders, each by more than any stated margin, and it's otherwise too close to tell if one is within that margin. Signs are counted likewise. A percentage is null where the mean size is within the margin. Agreement between methods doesn't show that they're right.", "quantities": [{"quantity": "the formation energy at the electrode's Fermi level, with atoms from their elements, in eV", "methods_and_checks": ["Plane-wave PAW DFT, with waves that fade out about a cutoff of 510 eV and end at 561, a shifted 2×2×1 k-mesh and 0.2 eV of Gaussian smearing, extrapolated to none. The meta-GGA r²SCAN relaxed all the atoms, and so did the screened hybrid HSE06 for a defect that was put over 3.5 Å into the oxide. The other values, with the meta-GGA LAK's and the GGA PBEsol's, are single points on r²SCAN's structures. Each functional's last run had a search for lower electronic states, and a free spin unless a note says otherwise. A hybrid gives the oxide the widest gap of these, and is the least suited to the metal. Against 10 measured barriers for electrons, in stacks with stoichiometric interfaces, HSE06 was 1.34 eV off on average (42% of their size), mostly too low. That failed our check, as it did no better between like cases than predicting no change. Against 8 measured barriers for electrons, in stacks with oxidised interfaces, HSE06 was 0.80 eV off on average (25% of their size), mostly too low. That failed our check, as it did no better between like cases than predicting no change. A defect's shift of the barrier had the measured sign in 9 of 9 cases in HSE06, as a median over sites, though 7 of those medians were under 0.1 eV. No formation energy or size of a shift was checked. The members also differ in their sites' own bonding. The cell is neutral, so any charge on the defect comes from the electrodes, whose Fermi level sets it. Every value is for this cell's 8.8 × 10¹³ defects per cm², with no correction to a lone defect. Inside the oxide that density favours smaller charges, lowers a positive defect's levels and raises a negative one's. No value has vibrations or temperature. "], "members": [{"member": "1.7 Å from the electrode's outer plane at interface 1, where O120 had two W and one Si", "note": "The barrier's shift is this form's, and not the defect's in general. In r²SCAN another form, in which no atom has left its site, is 0.85 eV higher, and at this cell's density shifts it by +0.37 eV instead of +0.12.", "HSE06": 3.73, "LAK": 3.9, "r²SCAN": 3.96, "PBEsol": 3.67}, {"member": "3.9 Å from the electrode's outer plane at interface 1, in the amorphous SiO₂, where O166 had two Si", "HSE06": 4.8, "LAK": 4.77, "r²SCAN": 4.93}, {"member": "5.7 Å from the electrode's outer plane at interface 1, in the amorphous SiO₂, where O174 had two Si", "note": "Its charge state is 0 in HSE06, LAK and r²SCAN.", "HSE06": 5.22, "LAK": 5.26, "r²SCAN": 5.39}, {"member": "7.5 Å from the electrode's outer plane at interface 1, in the amorphous SiO₂, where O175 had two Si", "note": "Its charge state is 0 in HSE06, LAK and r²SCAN. In HSE06 and r²SCAN the bonding also changed over 5 Å from the defect (W71–O155), which is particular to this model, and the bands' shifts include that dipole. Atoms there moved by up to 0.8 Å, so in another cell the energy could differ by half an eV or more.", "HSE06": 5.56, "LAK": 5.66, "r²SCAN": 5.7}, {"member": "9.8 Å from the electrode's outer plane at interface 2, in the amorphous SiO₂, where O136 had two Si", "note": "Its charge state is 0 in HSE06, LAK and r²SCAN.", "HSE06": 5.09, "LAK": 5.32, "r²SCAN": 5.33}, {"member": "8.0 Å from the electrode's outer plane at interface 2, in the amorphous SiO₂, where O186 had two Si", "note": "Its charge state is 0 in HSE06, LAK and r²SCAN. In HSE06 and r²SCAN the bonding also changed over 5 Å from the defect (W71–O155), which is particular to this model, and the bands' shifts include that dipole.", "HSE06": 5.7, "LAK": 5.8, "r²SCAN": 5.86}, {"member": "6.0 Å from the electrode's outer plane at interface 2, in the amorphous SiO₂, where O100 had two Si", "note": "Its charge state is 0 in HSE06, LAK and r²SCAN.", "HSE06": 5.44, "LAK": 5.45, "r²SCAN": 5.58}, {"member": "3.8 Å from the electrode's outer plane at interface 2, in the amorphous SiO₂, where O188 had two Si", "note": "In HSE06 the bonding also changed over 5 Å from the defect (W71–O155), which is particular to this model, and the bands' shifts include that dipole.", "HSE06": 5.46, "LAK": 5.54, "r²SCAN": 5.61}, {"member": "1.7 Å from the electrode's outer plane at interface 2, where O209 had two W and one Si", "note": "In r²SCAN the bonding also changed over 5 Å from the defect (W71–O155), which is particular to this model, and the bands' shifts include that dipole.", "HSE06": 3.77, "LAK": 4.2, "r²SCAN": 4.1, "PBEsol": 3.74}], "agreement": {"margin": 0.05, "all methods": {"on_each_member's_sign": {"agree": 9, "disagree": 0}, "on_each_pair's_order": {"agree": 33, "disagree": 1, "too_close_to_tell": 2}}, "LAK against HSE06": {"on_each_member's_sign": {"agree": 9, "disagree": 0}, "on_each_pair's_order": {"agree": 33, "disagree": 1, "too_close_to_tell": 2}, "mean_difference": 0.126, "mean_absolute_difference_as_percent_of_the_mean_size": 2.7, "mean_absolute_difference_in_changes_between_members_as_percent_of_their_mean_size": 18.6}, "r²SCAN against HSE06": {"on_each_member's_sign": {"agree": 9, "disagree": 0}, "on_each_pair's_order": {"agree": 34, "disagree": 0, "too_close_to_tell": 2}, "mean_difference": 0.188, "mean_absolute_difference_as_percent_of_the_mean_size": 3.8, "mean_absolute_difference_in_changes_between_members_as_percent_of_their_mean_size": 8.7}, "PBEsol against HSE06": {"on_each_member's_sign": {"agree": 2, "disagree": 0}, "on_each_pair's_order": {"agree": 0, "disagree": 0, "too_close_to_tell": 1}, "mean_difference": -0.045, "mean_absolute_difference_as_percent_of_the_mean_size": 1.2, "mean_absolute_difference_in_changes_between_members_as_percent_of_their_mean_size": null}}}, {"quantity": "the shift of the electron barrier at the nearer interface, in eV", "methods_and_checks": ["Plane-wave PAW DFT, with waves that fade out about a cutoff of 510 eV and end at 561, a shifted 2×2×1 k-mesh and 0.2 eV of Gaussian smearing, extrapolated to none. The meta-GGA r²SCAN relaxed all the atoms, and so did the screened hybrid HSE06 for a defect that was put over 3.5 Å into the oxide. The other values, with the meta-GGA LAK's and the GGA PBEsol's, are single points on r²SCAN's structures. Each functional's last run had a search for lower electronic states, and a free spin unless a note says otherwise. A hybrid gives the oxide the widest gap of these, and is the least suited to the metal. Against 10 measured barriers for electrons, in stacks with stoichiometric interfaces, HSE06 was 1.34 eV off on average (42% of their size), mostly too low. That failed our check, as it did no better between like cases than predicting no change. Against 8 measured barriers for electrons, in stacks with oxidised interfaces, HSE06 was 0.80 eV off on average (25% of their size), mostly too low. That failed our check, as it did no better between like cases than predicting no change. A defect's shift of the barrier had the measured sign in 9 of 9 cases in HSE06, as a median over sites, though 7 of those medians were under 0.1 eV. No formation energy or size of a shift was checked. The members also differ in their sites' own bonding. The cell is neutral, so any charge on the defect comes from the electrodes, whose Fermi level sets it. Every value is for this cell's 8.8 × 10¹³ defects per cm², with no correction to a lone defect. Inside the oxide that density favours smaller charges, lowers a positive defect's levels and raises a negative one's. No value has vibrations or temperature. "], "members": [{"member": "1.7 Å from the electrode's outer plane at interface 1, where O120 had two W and one Si", "note": "The barrier's shift is this form's, and not the defect's in general. In r²SCAN another form, in which no atom has left its site, is 0.85 eV higher, and at this cell's density shifts it by +0.37 eV instead of +0.12.", "HSE06": 0.12, "LAK": 0.12, "r²SCAN": 0.12, "PBEsol": 0.12}, {"member": "3.9 Å from the electrode's outer plane at interface 1, in the amorphous SiO₂, where O166 had two Si", "HSE06": -0.06, "LAK": -0.07, "r²SCAN": -0.07}, {"member": "3.8 Å from the electrode's outer plane at interface 2, in the amorphous SiO₂, where O188 had two Si", "note": "In HSE06 the bonding also changed over 5 Å from the defect (W71–O155), which is particular to this model, and the bands' shifts include that dipole.", "HSE06": 0.01, "LAK": -0.01, "r²SCAN": -0.01}, {"member": "1.7 Å from the electrode's outer plane at interface 2, where O209 had two W and one Si", "note": "In r²SCAN the bonding also changed over 5 Å from the defect (W71–O155), which is particular to this model, and the bands' shifts include that dipole.", "HSE06": 0.08, "LAK": 0.09, "r²SCAN": 0.09, "PBEsol": 0.09}], "agreement": {"margin": 0.02, "all methods": {"on_each_member's_sign": {"agree": 3, "disagree": 0, "too_close_to_tell": 1}, "on_each_pair's_order": {"agree": 6, "disagree": 0}}, "LAK against HSE06": {"on_each_member's_sign": {"agree": 3, "disagree": 0, "too_close_to_tell": 1}, "on_each_pair's_order": {"agree": 6, "disagree": 0}, "mean_difference": -0.005, "mean_absolute_difference_as_percent_of_the_mean_size": 14.8, "mean_absolute_difference_in_changes_between_members_as_percent_of_their_mean_size": 16.4}, "r²SCAN against HSE06": {"on_each_member's_sign": {"agree": 3, "disagree": 0, "too_close_to_tell": 1}, "on_each_pair's_order": {"agree": 6, "disagree": 0}, "mean_difference": -0.005, "mean_absolute_difference_as_percent_of_the_mean_size": 14.8, "mean_absolute_difference_in_changes_between_members_as_percent_of_their_mean_size": 16.4}, "PBEsol against HSE06": {"on_each_member's_sign": {"agree": 2, "disagree": 0}, "on_each_pair's_order": {"agree": 1, "disagree": 0}, "mean_difference": 0.005, "mean_absolute_difference_as_percent_of_the_mean_size": 5.0, "mean_absolute_difference_in_changes_between_members_as_percent_of_their_mean_size": 25.0}}}]}